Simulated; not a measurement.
{"formula": "PtCuAu3", "space_group": "C2/c", "property": "Mössbauer parameters", "of": {"nucleus": "197Au"}, "method": {"name": "r²SCAN", "program": "dft", "known_error": "Those of linear gold(I) were 11 to 38% too small, and those of square-planar gold(III) up to 1.9 mm/s off, most of all where the measured one is near zero."}, "notes": ["Spin–orbit coupling is left out, which can move the gradients at and beside Pt and Au. In our tests it moved some heavy elements' by next to nothing, and Bi's in Bi₂Se₃ by over half.", "Where the asymmetry is near 1, the signs and Vzz's axis say little."], "caution": "Some of these results are doubtful; see the notes after them.", "values": {"sites": {"Au1": {"isomer_shift_mm_per_s": null, "quadrupole_splitting_mm_per_s": -0.88, "Vzz_1e21_V_per_m2": -8.13, "asymmetry": 0.31, "Vzz_axis": "at 33° to its shortest bond (to Pt)"}, "Au2": {"isomer_shift_mm_per_s": null, "quadrupole_splitting_mm_per_s": 0.1, "Vzz_1e21_V_per_m2": 0.79, "asymmetry": 0.97, "Vzz_axis": "towards a neighbouring Au"}, "Au3": {"isomer_shift_mm_per_s": null, "quadrupole_splitting_mm_per_s": 0.86, "Vzz_1e21_V_per_m2": 7.99, "asymmetry": 0.27, "Vzz_axis": "along a"}}}, "structure": {"cell": {"a": 4.81, "b": 14.45, "c": 4.825, "beta": 107.62}, "sites": [["Pt", "4e", 0, 0.1521, 0.25], ["Cu", "4e", 0, 0.3448, 0.25], ["Au", "4e", 0, 0.5536, 0.25], ["Au", "4e", 0, 0.7505, 0.25], ["Au", "4e", 0, 0.9469, 0.25]], "relaxed_in": "r²SCAN", "starting_structure": "a calculated one from the Alexandria database"}, "ground_state": {"method": "r²SCAN", "program": "dft", "energy_above_hull_meV_per_atom": 64, "magnetic_order": "none"}, "notes_on_the_results": {"notes": ["The parameters are for atoms at rest. Velocities are for the γ ray of 77.3 keV. The splitting has the sign of eQVzz, for the ground level's tabulated quadrupole moment Q of +547 mb (Stone, IAEA, INDC(NDS)-0833, 2021). A site's number counts its element's sites in the structure's order.", "At Au1 the isomer shift comes out as +0.01 mm/s.", "At Au2 the isomer shift comes out as +0.33 mm/s.", "At Au2, a coarser mesh of k-points changes the quadrupole splitting by 0.02 mm/s.", "At Au3 the isomer shift comes out as −0.19 mm/s.", "By Löwdin's projections in the DFT code, Au1's d orbitals hold 9.76 electrons, and dxy + dx²−y² − (dxz + dyz)/2 − dz² is +0.02, with z along the axis of Vzz; Au2's d orbitals hold 9.73 electrons, and dxy + dx²−y² − (dxz + dyz)/2 − dz² is 0.00, with z along the axis of Vzz; Au3's d orbitals hold 9.74 electrons, and dxy + dx²−y² − (dxz + dyz)/2 − dz² is −0.01, with z along the axis of Vzz. These counts move charge from anions to cations, so they compare only between sites with like neighbours, and to about 0.03 electron. A positive imbalance makes Vzz more positive, but uneven p orbitals, which aren't counted, often outweigh it.", "The isomer shift is against a source in Pt, from the density at the nucleus by a straight line that is fitted to the measured shifts of 12 sites. It misses those by nearly a fifth of their range, so the shift isn't given as a value."]}, "run_times": {"this_property": ["r²SCAN single point with electric field gradients (10 atoms, 2,592 k-points): 88 s on 16 vCPUs (Intel Xeon).", "r²SCAN single point with electric field gradients on a coarser k-mesh as a check (10 atoms, 1,176 k-points): 40 s on 16 vCPUs (Intel Xeon).", "r²SCAN single point (10 atoms, 600 k-points): 46 s on 16 vCPUs (Intel Xeon).", "Together these used 46 vCPU-minutes."]}}